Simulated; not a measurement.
{"formula": "Ca2GeSe4", "space_group": "Ama2", "property": "band gap under pressure", "method": {"name": "r²SCAN+rVV10, from cells of slightly less and more volume with the shape and atoms relaxed, at 0 K", "program": "dft", "known_error": "In our tests of r²SCAN on nine mostly stiff crystals without moments, the gap's dE/d ln V was on average 1.0 eV from the measured one and its dE/dP 7 meV per GPa, though a soft crystal's error per GPa can be many times that."}, "notes": ["The remaining notes are on the crystal's structure and ground state.", "The gap in r²SCAN+rVV10 is typically 20 to 30% too narrow, by our tests."], "caution": "The crystal's structure or ground state is in some doubt; see the notes after the results.", "values": {"gap_slope_with_pressure_meV_per_GPa": -41.0, "gap_slope_with_log_volume_eV": 1.48, "least_direct_gap_slope_with_log_volume_eV": 1.48, "hydrostatic_bulk_modulus_GPa": 36.2}, "structure": {"cell": {"a": 9.97, "b": 10.249, "c": 7.142}, "sites": [["Ca", "4a", 0, 0, 0], ["Ca", "4b", 0.25, 0.1949, 0.4477], ["Ge", "4b", 0.25, 0.2731, 0.9648], ["Se", "4b", 0.25, 0.0698, 0.8041], ["Se", "4b", 0.25, 0.4369, 0.7331], ["Se", "8c", 0.0573, 0.2752, 0.1547]], "relaxed_in": "r²SCAN+rVV10", "starting_structure": "a calculated one from the Alexandria database"}, "ground_state": {"method": "r²SCAN+rVV10", "program": "dft", "energy_above_hull_meV_per_atom": 36, "band_gap_eV": 1.94, "magnetic_order": "none"}, "notes_on_the_results": {"notes": ["With 2% less and more volume (steps of 0.02 in ln V), and the shape and atoms relaxed, the pressure changes by +0.76 and −0.69 GPa, which is a bulk modulus of 36.2 GPa. Each 1% of volume changes a by 0.35%, b by 0.45% and c by 0.19%.", "The r²SCAN+rVV10 gap changes by −30 meV when squeezed and by +29 meV when stretched, so dE/d ln V is 1.48 eV and dE/dP is −41.0 meV per GPa.", "The gap stays direct, so the least direct gap has nearly the same slope.", "The remaining notes are on the crystal's structure and ground state.", "Another structure of this formula, one built by analogy with a form of Ca₂SiSe₄, in space group Pnma, lies 17 meV per atom below the crystal."]}, "run_times": {"this_property": ["r²SCAN+rVV10 relaxation in a fixed cell, 6 runs (14 atoms, 108 k-points): from 25 s (3 steps) to 96 s (5 steps) on 16 vCPUs (Intel Xeon), summing to 4.6 min.", "r²SCAN+rVV10 single point with band energies (14 atoms, 32 k-points, bands at 23 k-points): 32 s on 4 vCPUs (Intel Xeon).", "r²SCAN+rVV10 single point with band energies, 2 runs (14 atoms, 32 k-points, bands at 23 k-points): 12 to 15 s each on 16 vCPUs (Intel Xeon).", "Together these used 82 vCPU-minutes."]}}